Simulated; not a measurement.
{"formula": "SbS", "space_group": "P-3m1", "property": "pair of antisites", "of": {"defect": "S and Sb on each other's sites", "charge": 0}, "method": {"name": "r²SCAN+rVV10 supercell, relaxed in a fixed cell", "program": "dft", "known_error": "It wasn't checked against measurement; in our tests larger cells changed it by up to 0.52 eV, and may change it by more where the two atoms aren't neighbours or leave their sites."}, "notes": ["An element's sites are numbered in the order in which the structure lists them.", "The values leave out spin–orbit coupling."], "caution": "The crystal's structure or ground state is in some doubt; see the notes after the results.", "structure": {"cell": {"a": 3.955, "c": 22.839}, "sites": [["Sb", "2c", 0, 0, 0.1216], ["Sb", "2d", "1/3", "2/3", 0.2769], ["Sb", "2d", "1/3", "2/3", 0.5365], ["S", "2c", 0, 0, 0.3389], ["S", "2d", "1/3", "2/3", 0.0609], ["S", "2d", "1/3", "2/3", 0.8001]], "relaxed_in": "r²SCAN+rVV10", "starting_structure": "a calculated one from the Alexandria database"}, "values": {"energy_to_exchange_two_nearby_atoms_eV": null}, "ground_state": {"method": "r²SCAN+rVV10", "program": "dft", "energy_above_hull_meV_per_atom": 79, "magnetic_order": "none"}, "notes_on_the_results": {"notes": ["Its energy isn't settled. The crystal itself has a lower form, into which the defect lets it relax. With both atoms back on their own sites, the supercell of 84 atoms relaxes to 3 meV per atom under the crystal, or 0.24 eV in all. There S has moved furthest, by 0.33 Å, and to within 0.1 Å the space group is P1. In a metal, so small a gain may come from the sampling of k-points. A pair that lies 1.79 eV above the cheapest fails a check. The crystal itself has a lower form, into which the defect lets it relax. With both atoms back on their own sites, the supercell of 84 atoms relaxes to 3 meV per atom under the crystal, or 0.23 eV in all. There Sb has moved furthest, by 0.26 Å, and to within 0.1 Å the space group is P1. In a metal, so small a gain may come from the sampling of k-points. In a supercell of 84 atoms that repeats every 10.5 Å, the calculation gave −0.35 eV for the exchange of S1–Sb3 (3.65 Å). The swap is set against the supercell relaxed without it, which lies 0.24 eV under the undistorted crystal. A lone swap's energy in this crystal may be very different, so nothing here counts as a value. A learned potential (PET-OMat) gave DFT its first guess.", "The remaining notes are on the crystal's structure and ground state.", "Another structure of this formula, one built by analogy with a form of AsS, in space group C2/c, made of separate Sb₄S₄ molecules, lies 52 meV per atom below the crystal.", "The ground state's bands, in r²SCAN+rVV10, touch or overlap only slightly, and that functional can close a real gap."]}, "run_times": {"this_property": ["The learned potential PET-OMat, relaxations of a supercell with an antisite pair, 2 runs (84 atoms): 82 s (1 defect position) and 1.7 min (8 defect positions) on 16 vCPUs.", "r²SCAN+rVV10 relaxation in a fixed cell, 7 runs (84 atoms, 12 k-points): from 2.5 min (8 steps) to 5.8 min (29 steps) on 16 vCPUs (AMD EPYC), summing to 29 min.", "r²SCAN+rVV10 single point, 2 runs (12 atoms): 21 s (84 k-points) and 3.0 min (672 k-points) on 4 vCPUs (Intel Xeon).", "r²SCAN+rVV10 single point, 4 runs (84 atoms, 96 k-points): 5.6 to 7.8 min each on 16 vCPUs (AMD EPYC), summing to 27 min.", "Together these used 16 vCPU-hours.", "Its runs, timed or not, include those on the perfect crystal."]}}